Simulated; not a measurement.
{"series": "The resistance of grain boundaries in ZrN (rock salt): the misorientation of the (111) twin, on other planes through [1-10]", "what_changes": "the plane's inclination to (111). A member keeps its usual name, which may be another description of the same boundary.", "about": "These values are gathered from the members' own records, and the series may have further members that aren't given here. A pair of members is compared in the methods that have both. The methods disagree on it if two put it in opposite orders, each by more than any stated margin, and it's otherwise too close to tell if one is within that margin. Signs are counted likewise. A percentage is null where the mean size is within the margin. Agreement between methods doesn't show that they're right.", "quantities": [{"quantity": "the specific resistance at 300 K, in fΩ m²", "methods_and_checks": ["Landauer transmission from plane-wave DFT, in r²SCAN, PBEsol and LAK (the meta-GGA of Lebeda, Aschebrock and Kümmel), across one flat, ordered boundary that r²SCAN relaxed from potentials' proposals. The resistance leaves out the perfect crystals' ballistic one. We found no usable measurement of the resistance of a boundary or fault in such a compound. On elemental metals' clean boundaries this method missed its lab check, as in earlier studies, since real polycrystals resisted up to several times as much."], "members": [{"member": "Σ3 (111)[1-10] symmetric tilt boundary, at 0.0°", "note": "In the transmission's longer slab r²SCAN leaves a force of 0.26 eV/Å on a relaxed atom.", "r²SCAN": 0.688, "PBEsol": 0.597, "LAK": 0.737}, {"member": "Σ3 (110)/(114)[1-10] asymmetric tilt boundary, at 35.3°", "note": "In the transmission's longer slab r²SCAN leaves a force of 0.31 eV/Å on a relaxed atom.", "r²SCAN": 1.53, "PBEsol": 1.41, "LAK": 1.59}, {"member": "Σ3 (55-1)/(117)[1-10] asymmetric tilt boundary, at 43.3°", "note": "Its disturbed atoms lie in separate layers, or spread over more than 9 Å, so it may include a fault beside the named boundary, and its values are those of the whole. Few or none of the search's random starts led straight to this form, so a lower one may well exist. In the transmission's longer slab r²SCAN leaves a force of 0.29 eV/Å on a relaxed atom.", "r²SCAN": 2.02, "PBEsol": 1.88, "LAK": 2.09}, {"member": "Σ3 (22-1)/(001)[1-10] asymmetric tilt boundary, at 54.7°", "note": "Few or none of the search's random starts led straight to this form, so a lower one may well exist. In the transmission's longer slab r²SCAN leaves a force of 0.20 eV/Å on a relaxed atom.", "r²SCAN": 2.08, "PBEsol": 1.95, "LAK": 2.14}, {"member": "Σ3 (11-1)/(-1-15)[1-10] asymmetric tilt boundary, at 70.5°", "note": "Few or none of the search's random starts led straight to this form, so a lower one may well exist. In the transmission's longer slab r²SCAN leaves a force of 0.27 eV/Å on a relaxed atom.", "r²SCAN": 1.9, "PBEsol": 1.85, "LAK": 1.92}, {"member": "Σ3 (112)[1-10] symmetric tilt boundary, at 90.0°", "r²SCAN": 1.51, "PBEsol": 1.47, "LAK": 1.55}], "agreement": {"margin": 0.02, "all methods": {"on_each_member's_sign": {"agree": 6, "disagree": 0}, "on_each_pair's_order": {"agree": 14, "disagree": 1}}, "PBEsol against r²SCAN": {"on_each_member's_sign": {"agree": 6, "disagree": 0}, "on_each_pair's_order": {"agree": 14, "disagree": 0, "too_close_to_tell": 1}, "mean_difference": -0.0952, "mean_absolute_difference_as_percent_of_the_mean_size": 5.9, "mean_absolute_difference_in_changes_between_members_as_percent_of_their_mean_size": 8.7}, "LAK against r²SCAN": {"on_each_member's_sign": {"agree": 6, "disagree": 0}, "on_each_pair's_order": {"agree": 14, "disagree": 0, "too_close_to_tell": 1}, "mean_difference": 0.0498, "mean_absolute_difference_as_percent_of_the_mean_size": 3.1, "mean_absolute_difference_in_changes_between_members_as_percent_of_their_mean_size": 3.6}}}]}